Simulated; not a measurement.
{"formula": "BaPdSn", "space_group": "P2_1/c", "property": "relaxed structure and formation energy", "method": {"name": "r²SCAN", "program": "dft", "known_error": "On alloys and other crystals with few anions or none in our tests, it missed measured formation enthalpies by 0.05 eV per atom and volumes by 1.5% on average. Its competing phases and elements may have used any of our builds. Put on one zero, their energies agreed within 0.13 meV per atom in nine of ten, but about one magnetic run in fifty ended in another state."}, "notes": ["A learned potential took the relaxation's first steps, and DFT finished it. No distortion of lower symmetry was looked for, except any that an order of spins or orbitals brings, so the crystal may be unstable against one.", "The values with spin–orbit coupling rest on a further run, with no atom moved. All the others leave it out.", "The hull is built from a list of measured and predicted phases of these elements, in the same method. Most of those were relaxed by a learned potential and then loosely by DFT, which in a few left the potential's cell as it was.", "In our tests the cohesive energies of 22 transition metals missed by 0.4 eV per atom on average, and a compound carries its elements' errors in proportion.", "The states at the Fermi level are averaged over about 0.1 eV.", "The formation energy is relative to bcc Ba, fcc Pd (ferromagnetic in r²SCAN, unlike the real metal; the moments lower that metal by about 10 meV per Pd atom) and grey Sn.", "r²SCAN puts grey tin, the reference for Sn, about 0.1 eV per atom too far below white tin, the metal (against the real difference in Mehl et al., arXiv:2010.07168). So a metal's formation energy can be about 0.1 eV too high for each Sn atom, as our fit to measured intermetallics also finds, with a wide scatter. That changes its energy above the hull only where elemental Sn is a competing phase."], "structure": {"cell": {"a": 6.839, "b": 7.072, "c": 8.575, "beta": 122.19}, "sites": [["Ba", "4e", 0.2127, 0.1401, 0.4138], ["Pd", "4e", 0.3807, 0.6024, 0.3263], ["Sn", "4e", 0.2607, 0.6293, 0.5753]], "relaxed_in": "r²SCAN", "before_relaxation": {"source": "a calculated one from the Open Quantum Materials Database", "space_group": "P2_1/c", "cell": {"a": 6.883, "b": 7.096, "c": 8.578, "beta": 121.72}, "sites": [["Ba", "4e", 0.2108, 0.1397, 0.4118], ["Pd", "4e", 0.379, 0.5994, 0.3229], ["Sn", "4e", 0.2585, 0.6293, 0.5736]]}}, "values": {"formation_energy_eV_per_atom": -0.831, "energy_above_hull_meV_per_atom": 0, "cohesive_energy_eV_per_atom": 3.96, "band_gap_eV": 0.0, "states_at_fermi_level_per_eV_per_atom": 0.22, "unenhanced_sommerfeld_coefficient_mJ_per_K2_per_mol_of_atoms": 0.53, "density_g_per_cm3": 6.86, "volume_Å3_per_atom": 29.25, "magnetic_order": "none", "formation_energy_with_spin_orbit_eV_per_atom": -0.829, "band_gap_with_spin_orbit_eV": 0.0, "states_at_fermi_level_with_spin_orbit_per_eV_per_atom": 0.23, "dimensions_of_bonding": 3, "is_polar": false, "nearest_neighbours_Å": {"Pd–Sn": 2.65, "Ba–Pd": 3.07}, "neighbours": {"Ba": "4 Pd (1 at 3.07 and 3 at 3.45 to 3.67 Å), 7 Sn at 3.63 to 3.92 Å and 1 Ba at 3.92 Å", "Pd": "3 Sn (1 at 2.65, 1 at 2.67 and 1 at 2.68 Å), 1 Pd at 2.91 Å and 4 Ba (1 at 3.07 and 3 at 3.45 to 3.67 Å)", "Sn": "3 Pd (1 at 2.65, 1 at 2.67 and 1 at 2.68 Å), 1 Sn at 3.58 Å and 7 Ba at 3.63 to 3.92 Å"}, "lowest_mixture_of_other_formulas": [{"formula": "BaPd2Sn", "space_group": "Pmmn", "share_of_atoms": 0.667, "formation_energy_eV_per_atom": -0.755, "structure_is_from": "Alexandria"}, {"formula": "BaSn", "space_group": "Cmcm", "share_of_atoms": 0.333, "formation_energy_eV_per_atom": -0.846, "structure_is_from": "the Materials Project"}], "energy_above_that_mixture_meV_per_atom": -45}, "notes_on_the_results": {"notes": ["Another structure of this formula, one built by analogy with a form of BaPdSi, in space group P2_13, lies 17 meV per atom above the crystal.", "The relaxed crystal is itself among the listed phases, one from OQMD.", "No lower state came from starting with parallel spins.", "It has no gap, as the valence and conduction bands overlap, by at least 0.53 eV.", "With spin–orbit coupling it has no gap, as the valence and conduction bands overlap by at least 0.51 eV. Without it there is none, as they overlap by at least 0.53 eV. The two overlaps come from different k-points, so a change in them needn't all be the coupling's."]}, "run_times": {"relaxation_and_ground_state": ["The learned potential PET-MAD, first guess at the structure, which DFT may not use (12 atoms): 12 s on 4 vCPUs (Intel Xeon).", "r²SCAN single point, 2 runs (12 atoms): 20 s (24 k-points, spin-polarised) and 20 s (96 k-points, light settings) on 4 vCPUs (AMD EPYC).", "r²SCAN single point, 3 runs (12 atoms): from 11 s (96 k-points, spin-polarised, light settings) to 19 s (280 k-points) on 16 vCPUs (AMD EPYC), summing to 42 s.", "r²SCAN relaxation (12 atoms, 120 k-points, 5 steps): 18 s on 16 vCPUs (AMD EPYC).", "r²SCAN single point with band energies, 3 runs (12 atoms, 120 k-points): from 11 s (bands at 25 k-points) to 20 s (bands at 220 k-points) on 16 vCPUs (AMD EPYC), summing to 44 s.", "r²SCAN single point with density of states (12 atoms, 60 k-points, 480-point k-mesh for the density of states): 21 s on 16 vCPUs (AMD EPYC).", "r²SCAN+SOC single point with density of states (12 atoms, 60 k-points, 480-point k-mesh for the density of states): 58 s on 16 vCPUs (AMD EPYC).", "r²SCAN+SOC single point with band energies (12 atoms, 60 k-points, bands at 15 k-points): 19 s on 16 vCPUs (Intel Xeon).", "Together these used 57 vCPU-minutes."]}}